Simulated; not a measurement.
{"formula": "YAl3N4", "space_group": "Cm", "property": "a dopant's or impurity's charge states, levels and formation energy", "of": {"defect": "Mo on Y's site"}, "series": ["Guests on Y's site in YAl3N4 (Cm)", "Mo on Y's site in different crystals"], "results": {"r²SCAN": {"method": {"name": "r²SCAN supercell at one k-point, searched from several starting structures in PBEsol, corrected for its size, and set against HSE06's band edges, with the energies of the states that are stable or nearly so from a larger supercell of 144 atoms", "program": "VASP 6.6.1 for the supercells and the alignment of the band edges, and our DFT code for the host's permittivities, gap in HSE06 and competing phases, with our own scripts for the search, the relaxations and the size correction", "known_error": "As it's run here, against 33 measured levels of 4d and 5d metals on a site (21 in Si or Ge), this method was 0.18 eV off on average, or 14% of the gap (35% at worst), and mostly too high, where guessing mid-gap is 26% off. Any that it didn't find in the gap (5) count as at its edge. That passed our mark. The tests of the method as it's run here weren't blind: the calculation, and our rules for which values count, were refined after results on those cases had been seen, though nothing was fitted to them. Formation energies were checked only for 8 interstitial 3d metals in Si, and were 0.43 eV (16%) from measured ones on average, and mostly too low.", "formation_energies": "They are VASP's, all lowered by 0.06 eV, which is our DFT code's difference from it on single points at a charge of +2, each with its own elements. That is because VASP's PAW files here are lighter."}, "values": {"host_band_gap_in_HSE06_eV": 3.71, "stable_charges": [3, 2, 1, 0], "transition_levels": [{"charges": "+3/+2", "above_valence_band_eV": 1.17, "below_conduction_band_eV": 2.54}, {"charges": "+2/+1", "above_valence_band_eV": 2.03, "below_conduction_band_eV": 1.68}, {"charges": "+1/0", "above_valence_band_eV": 2.98, "below_conduction_band_eV": 0.73}], "formation_energy_with_fermi_level_at_valence_band_top_eV": {"+3": -5.54, "+2": -4.37, "+1": -2.34, "0": 0.64, "-1": 4.49, "-2": 8.49}, "formation_energy_with_fermi_level_in_mid_gap_eV": -0.66, "growth_for_these_energies": {"favours_the_defect": "most", "chemical_potentials_from_elements_at_0_K_eV": {"Mo": 0.0, "Y": -2.6}, "in_equilibrium_with": ["the phases into which the crystal would decompose, in its place", "solid YMoN₂ from Alexandria", "solid YN from the Materials Project"]}, "unpaired_electrons": {"+3": 0, "+2": 1, "+1": 2, "0": null}, "capture_of_a_carrier": {"charge_before": 1, "captures": "hole", "zero_phonon_line_eV": 2.03, "relaxation_energy_eV": 0.64, "mean_phonon_energy_meV": 79, "huang_rhys_factor": 8.1, "classical_barrier_to_nonradiative_capture_eV": 0.74, "emission_peak_if_radiative_eV": 1.38, "emission_width_at_300_K_eV": 0.56}}, "bader_charges": {"method": "Bader's partition of r²SCAN's density in our DFT code, on VASP's structures and spins, in units of e. They are usually much smaller than formal charges.", "by_the_cell's_charge": {"+3": {"guest": 2.25, "atom_that_it_replaces": 1.93, "nearest_neighbours": [{"element": "N", "count": 4, "mean_charge": -1.85, "in_the_perfect_crystal": -2.27}]}, "+2": {"guest": 2.01, "atom_that_it_replaces": 1.93, "nearest_neighbours": [{"element": "N", "count": 4, "mean_charge": -1.96, "in_the_perfect_crystal": -2.27}]}, "+1": {"guest": 1.75, "atom_that_it_replaces": 1.93, "nearest_neighbours": [{"element": "N", "count": 4, "mean_charge": -2.05, "in_the_perfect_crystal": -2.27}]}, "0": {"guest": 1.41, "atom_that_it_replaces": 1.93, "nearest_neighbours": [{"element": "N", "count": 4, "mean_charge": -2.12, "in_the_perfect_crystal": -2.27}]}}}, "second_code": {"method": "Our DFT code repeated the stable states in r²SCAN as single points on VASP's structures and spins, with its own PAW files and its own energies of the elements. It then searched each for a lower electronic state, with the spin free and the atoms held. The structures, the band edges, any change in a larger supercell and any hydrogen-like estimate are taken from the first calculation, so those aren't checked.", "levels_above_valence_band": {"(+3/+2)": {"VASP_eV": 1.17, "dft_eV": 1.2, "difference_as_percent_of_the_gap": 0.7}, "(+2/+1)": {"VASP_eV": 2.03, "dft_eV": 2.04, "difference_as_percent_of_the_gap": 0.4}, "(+1/0)": {"VASP_eV": 2.98, "dft_eV": 3.0, "difference_as_percent_of_the_gap": 0.4}}, "formation_energy_from_the_elements_in_mid_gap": {"VASP_eV": 2.0, "dft_eV": 1.94, "difference_as_percent": -2.8}, "search_by_charge": {"+3": "It found no state more than 0.05 eV lower.", "+2": "It found no state more than 0.05 eV lower.", "+1": "It found no state more than 0.05 eV lower.", "0": "It found no state more than 0.05 eV lower."}}, "g0w0": {"method": "Our DFT code ran G₀W₀ from r²SCAN, without spin–orbit coupling, on the host's own cell, with a k-mesh of 4×3×4, and on the defect's closed shells, with the supercell's 72 sites and one k-point. A closed shell's quasiparticle gives the level with the atoms held, and our own code corrects that for the cell's size, taking its charge as a point. VASP's energy of the relaxation that follows is added where an electron leaves, and subtracted where one arrives. A level that takes several electrons at once is the mean of its steps. These levels weren't converged in the cell's size or checked against measurements, and a d or f level can depend strongly on the functional from which G₀W₀ starts.", "host's_gap_eV": 4.09, "levels": {"(+3/+2)": {"r²SCAN's_level_as_percent_of_HSE06's_gap": 32, "G₀W₀'s_level_above_its_valence_band_eV": 1.09, "as_percent_of_its_gap": 27, "steps": [{"from_charge": 3, "to_charge": 2, "G₀W₀'s_level_with_the_atoms_held_eV": 1.73, "r²SCAN's_relaxation_energy_eV": 0.65, "change_in_a_larger_supercell_eV": 0.01}]}}}}, "HSE06": {"method": {"name": "HSE06 supercell at one k-point, with the atoms relaxed from where r²SCAN left them after a search in PBEsol, and corrected for its size, with r²SCAN's changes of energy in a larger supercell of 144 atoms", "program": "Our DFT code, after the semilocal runs in VASP 6.6.1, with our own scripts for the search, the relaxations and the size correction", "known_error": "As it's run here, against 33 measured levels of 4d and 5d metals on a site (21 in Si or Ge), this method was 0.12 eV off on average, or 10% of the gap (32% at worst), and mostly too high, where guessing mid-gap is 26% off. Any that it didn't find in the gap (6) count as at its edge. That passed our mark. The tests of the method as it's run here weren't blind: the calculation, and our rules for which values count, were refined after results on those cases had been seen, though nothing was fitted to them."}, "values": {"host_band_gap_eV": 3.73, "stable_charges": [3, 2, 1, 0, -1], "transition_levels": [{"charges": "+3/+2", "above_valence_band_eV": 1.01, "below_conduction_band_eV": 2.72}, {"charges": "+2/+1", "above_valence_band_eV": 1.92, "below_conduction_band_eV": 1.81}, {"charges": "+1/0", "above_valence_band_eV": 2.89, "below_conduction_band_eV": 0.84}, {"charges": "0/-1", "above_valence_band_eV": 3.7, "below_conduction_band_eV": 0.03}], "capture_of_a_carrier": {"charge_before": 1, "captures": "hole", "zero_phonon_line_eV": 1.92, "relaxation_energy_eV": 0.73, "mean_phonon_energy_meV": 81, "huang_rhys_factor": 9.0, "classical_barrier_to_nonradiative_capture_eV": 0.49, "emission_peak_if_radiative_eV": 1.19, "emission_width_at_300_K_eV": 0.6}}}, "DD-RSH-CAM": {"method": {"name": "DD-RSH-CAM supercell at one k-point, with the atoms relaxed from where r²SCAN left them after a search in PBEsol, and corrected for its size, with r²SCAN's changes of energy in a larger supercell of 144 atoms", "program": "Our DFT code, after the semilocal runs in VASP 6.6.1, with our own scripts for the search, the relaxations and the size correction", "known_error": "As it's run here, against 31 measured levels of 4d and 5d metals on a site (21 in Si or Ge), this method was 0.17 eV off on average, or 13% of the gap (32% at worst), and mostly too high, where guessing mid-gap is 25% off. Any that it didn't find in the gap (6) count as at its edge. That passed our mark. It gave no value for 2 more. The tests of the method as it's run here weren't blind: the calculation, and our rules for which values count, were refined after results on those cases had been seen, though nothing was fitted to them."}, "values": {"host_band_gap_eV": 4.26, "stable_charges": [3, 2, 1, 0, -1], "transition_levels": [{"charges": "+3/+2", "above_valence_band_eV": 1.35, "below_conduction_band_eV": 2.91}, {"charges": "+2/+1", "above_valence_band_eV": 2.25, "below_conduction_band_eV": 2.01}, {"charges": "+1/0", "above_valence_band_eV": 3.41, "below_conduction_band_eV": 0.85}, {"charges": "0/-1", "above_valence_band_eV": 4.14, "below_conduction_band_eV": 0.12}], "capture_of_a_carrier": {"charge_before": 1, "captures": "hole", "zero_phonon_line_eV": 2.25, "relaxation_energy_eV": 0.73, "mean_phonon_energy_meV": 86, "huang_rhys_factor": 8.5, "classical_barrier_to_nonradiative_capture_eV": 0.78, "emission_peak_if_radiative_eV": 1.51, "emission_width_at_300_K_eV": 0.61}}}}, "agreement": "The functionals r²SCAN, HSE06 and DD-RSH-CAM agree that this defect can turn positive (a donor level), but not on whether it can also turn negative (an acceptor level): in r²SCAN it is stable at a charge of +3, +2, +1 and 0; in HSE06 and DD-RSH-CAM at +3, +2, +1, 0 and −1. A level counts here however deep it is, and needn't dope the crystal. Of the levels that can be compared, (+3/+2) differs most: r²SCAN, HSE06 and DD-RSH-CAM put it 32%, 27% and 32% of the way up their gaps, and differ by 5% of the gap. These results aren't independent: the hybrids start from r²SCAN's structures and spins, or from each other's, and try no other charge, and r²SCAN takes HSE06's band edges.", "formation_energy_from_the_elements_in_mid_gap": {"about": "The guest comes from its element at 0 K, and any atom that it replaces returns to its own, so no compound limits their chemical potentials. The Fermi level is in the middle of HSE06's gap, and each method has its own lowest charge there. The elements have r²SCAN's structures and magnetic orders in each method, but for weak moments and moves worth under 0.05 eV, and any change that r²SCAN found in a larger supercell is added in each. Unless it's noted otherwise, the r²SCAN and rev-vdW-DF2 values are VASP's, shifted by our DFT code's difference from it on single points in r²SCAN. The HSE06 value comes from the same code and supercells as its levels, with no dispersion forces. The rev-vdW-DF2 value comes from single points in VASP on r²SCAN's structures and spins, at each charge within 0.5 eV of the lowest in r²SCAN. HSE06's and rev-vdW-DF2's formation energies haven't been checked against measurements. HSE06's value rests on elemental Mo and Y, and a hybrid is poorly suited to a metal with partly filled d bands.", "r²SCAN": {"program": "VASP, shifted towards our DFT code", "charge": 2, "energy_eV": 1.94}, "HSE06": {"program": "our DFT code", "charge": 2, "energy_eV": 2.12, "by_charge_with_fermi_level_at_valence_band_top_eV": {"+3": -2.62, "+2": -1.61, "+1": 0.3, "0": 3.19, "−1": 6.88}}, "rev-vdW-DF2": {"program": "VASP, shifted towards our DFT code", "charge": 2, "energy_eV": 2.12}, "agreement": {"on_the_sign": "they agree", "spread_eV": 0.18, "spread_as_percent_of_the_mean_size": 9}}, "explaining_quantities": {"about": "These are for the first supercell, and the charges that came out stable, except those whose energy is only an estimate. Each functional relaxes from the last one's structure, and stops once it's predicted to gain under 8 meV more (16 in r²SCAN, after its first step), so distances may be a few hundredths of an Å off its own minimum, or still the last one's. One k-point can split bonds that should be equal, by as much as 6% for a soft centre in a narrow gap, and so a splitting of that size doesn't show a real distortion. A guest's move off its site may be false too. Orbitals are Kohn–Sham ones at the supercell's one k-point, which misses the band edges, and count from that functional's own valence-band top with no correction for the cell's charge, so they aren't transition levels. The nearest atoms needn't all be bonded.", "host_band_edges_on_r²SCAN's_structure_with_the_mean_potentials_aligned": {"r²SCAN": {"valence_band_top_eV": 0.0, "conduction_band_bottom_eV": 2.99}, "HSE06": {"valence_band_top_eV": -0.67, "conduction_band_bottom_eV": 3.04}}, "host_static_permittivity_in_r²SCAN_principal_values": [9.7, 9.8, 11.6], "r²SCAN": {"moments_and_shares": "within VASP's atomic spheres", "nearest_atoms_of_the_replaced_atom_Å": {"N": [2.13, 2.13, 2.2, 2.21]}, "by_charge": {"+3": {"nearest_atoms_Å": {"N": [1.83, 1.84, 1.89, 1.9]}, "guest_off_its_site_Å": 0.04, "largest_move_of_a_host_atom_Å": 0.32, "the_cell's_moment_μB": 0, "highest_filled_orbital": {"eV": -0.16, "percent_on_the_guest": 0}, "lowest_empty_orbital": {"eV": 1.55, "percent_on_the_guest": 72}}, "+2": {"no_atom_moved_in_this_functional": true, "nearest_atoms_Å": {"N": [1.89, 1.89, 1.96, 1.97]}, "guest_off_its_site_Å": 0.01, "largest_move_of_a_host_atom_Å": 0.26, "the_cell's_moment_μB": 1, "moment_on_the_guest_μB": 0.8, "highest_filled_orbital": {"eV": 1.13, "percent_on_the_guest": 71}, "lowest_empty_orbital": {"eV": 2.01, "percent_on_the_guest": 62}}, "+1": {"nearest_atoms_Å": {"N": [1.98, 1.98, 1.98, 1.99]}, "guest_off_its_site_Å": 0.12, "largest_move_of_a_host_atom_Å": 0.24, "the_cell's_moment_μB": 2, "moment_on_the_guest_μB": 1.44, "highest_filled_orbital": {"eV": 1.69, "percent_on_the_guest": 59}, "lowest_empty_orbital": {"eV": 2.99, "percent_on_the_guest": 64}}, "0": {"is_settled": false, "nearest_atoms_Å": {"N": [1.97, 1.97, 2.08, 2.08]}, "guest_off_its_site_Å": 0.23, "largest_move_of_a_host_atom_Å": 0.27, "the_cell's_moment_μB": 1, "moment_on_the_guest_μB": 0.9, "highest_filled_orbital": {"eV": 2.26, "percent_on_the_guest": 56}, "lowest_empty_orbital": {"eV": 3.29, "percent_on_the_guest": 61}}}}, "HSE06": {"moments_and_shares": "Hirshfeld's and Voronoi's, in our DFT code", "nearest_atoms_of_the_replaced_atom_Å": {"N": [2.12, 2.12, 2.19, 2.21]}, "by_charge": {"+3": {"nearest_atoms_Å": {"N": [1.82, 1.82, 1.87, 1.89]}, "guest_off_its_site_Å": 0.04, "largest_move_of_a_host_atom_Å": 0.32, "the_cell's_moment_μB": 0, "highest_filled_orbital": {"eV": -0.15, "percent_on_the_guest": 0}, "lowest_empty_orbital": {"eV": 2.63, "percent_on_the_guest": 54}}, "+2": {"nearest_atoms_Å": {"N": [1.87, 1.87, 1.95, 1.95]}, "guest_off_its_site_Å": 0.02, "largest_move_of_a_host_atom_Å": 0.27, "the_cell's_moment_μB": 1, "moment_on_the_guest_μB": 0.74, "highest_filled_orbital": {"eV": 1.1, "percent_on_the_guest": 52}, "lowest_empty_orbital": {"eV": 3.12, "percent_on_the_guest": 48}}, "+1": {"nearest_atoms_Å": {"N": [1.96, 1.97, 1.97, 1.97]}, "guest_off_its_site_Å": 0.12, "largest_move_of_a_host_atom_Å": 0.25, "the_cell's_moment_μB": 2, "moment_on_the_guest_μB": 1.39, "highest_filled_orbital": {"eV": 1.72, "percent_on_the_guest": 45}, "lowest_empty_orbital": {"eV": 3.94, "percent_on_the_guest": 39}}, "0": {"nearest_atoms_Å": {"N": [1.95, 1.95, 2.07, 2.07]}, "guest_off_its_site_Å": 0.24, "largest_move_of_a_host_atom_Å": 0.28, "the_cell's_moment_μB": 1, "moment_on_the_guest_μB": 0.82, "highest_filled_orbital": {"eV": 2.46, "percent_on_the_guest": 45}, "lowest_empty_orbital": {"eV": 4.26, "percent_on_the_guest": 33}}, "-1": {"nearest_atoms_Å": {"N": [2.0, 2.03, 2.08, 2.21]}, "guest_off_its_site_Å": 0.31, "largest_move_of_a_host_atom_Å": 0.24, "the_cell's_moment_μB": 2, "moment_on_the_guest_μB": 1.32, "highest_filled_orbital": {"eV": 2.86, "percent_on_the_guest": 38}, "lowest_empty_orbital": {"eV": 4.55, "percent_on_the_guest": 30}}}}, "DD-RSH-CAM": {"moments_and_shares": "Hirshfeld's and Voronoi's, in our DFT code", "nearest_atoms_of_the_replaced_atom_Å": {"N": [2.12, 2.12, 2.19, 2.21]}, "by_charge": {"+3": {"nearest_atoms_Å": {"N": [1.82, 1.82, 1.86, 1.88]}, "guest_off_its_site_Å": 0.04, "largest_move_of_a_host_atom_Å": 0.32, "the_cell's_moment_μB": 0, "highest_filled_orbital": {"eV": -0.16, "percent_on_the_guest": 0}, "lowest_empty_orbital": {"eV": 3.45, "percent_on_the_guest": 53}}, "+2": {"nearest_atoms_Å": {"N": [1.86, 1.87, 1.94, 1.94]}, "guest_off_its_site_Å": 0.02, "largest_move_of_a_host_atom_Å": 0.27, "the_cell's_moment_μB": 1, "moment_on_the_guest_μB": 0.77, "highest_filled_orbital": {"eV": 0.96, "percent_on_the_guest": 49}, "lowest_empty_orbital": {"eV": 3.9, "percent_on_the_guest": 47}}, "+1": {"nearest_atoms_Å": {"N": [1.96, 1.97, 1.97, 1.98]}, "guest_off_its_site_Å": 0.1, "largest_move_of_a_host_atom_Å": 0.23, "the_cell's_moment_μB": 2, "moment_on_the_guest_μB": 1.46, "highest_filled_orbital": {"eV": 1.64, "percent_on_the_guest": 45}, "lowest_empty_orbital": {"eV": 4.71, "percent_on_the_guest": 36}}, "0": {"nearest_atoms_Å": {"N": [1.95, 1.96, 2.08, 2.08]}, "guest_off_its_site_Å": 0.24, "largest_move_of_a_host_atom_Å": 0.26, "the_cell's_moment_μB": 1, "moment_on_the_guest_μB": 0.88, "highest_filled_orbital": {"eV": 2.6, "percent_on_the_guest": 45}, "lowest_empty_orbital": {"eV": 4.98, "percent_on_the_guest": 26}}, "-1": {"nearest_atoms_Å": {"N": [2.02, 2.05, 2.1, 2.18]}, "guest_off_its_site_Å": 0.26, "largest_move_of_a_host_atom_Å": 0.23, "the_cell's_moment_μB": 2, "moment_on_the_guest_μB": 1.43, "highest_filled_orbital": {"eV": 3.03, "percent_on_the_guest": 40}, "lowest_empty_orbital": {"eV": 5.21, "percent_on_the_guest": 2}}}}}, "structure": {"host": {"relaxed_in": "r²SCAN", "relaxed_by": "our DFT code", "cell": {"a": 11.845, "b": 3.271, "c": 5.736, "beta": 118.34}, "sites": [["Y", "2a", 0, 0, 0], ["Al", "2a", 0.2359, 0, 0.8852], ["Al", "2a", 0.4979, 0, 0.4855], ["Al", "2a", 0.7508, 0, 0.414], ["N", "2a", 0.053, 0, 0.6809], ["N", "2a", 0.3036, 0, 0.2896], ["N", "2a", 0.5731, 0, 0.2669], ["N", "2a", 0.7878, 0, 0.784]], "starting_structure": "an ordered model of a disordered alloy, made by putting other elements into a structure from the Materials Project or the Crystallography Open Database and relaxing it with the learned potential PET-OMat"}, "defect_in_r²SCAN": {"supercell_vectors_Å": [[0.0, -9.812, 0.0], [9.133, 0.0, 5.029], [-8.634, -4.906, 5.067]], "the_16_nearest_atoms_from_the_guest_by_charge_Å": {"+3": [["N", 0.13, -1.36, 1.21], ["N", 0.13, 1.39, 1.2], ["N", -1.67, 0.03, -0.89], ["N", 1.35, 0.03, -1.34], ["Al", 3.16, 0.02, -0.46], ["Y", 0.04, -3.23, 0.03], ["Al", -1.24, 0.02, -2.99], ["Al", -1.4, -1.58, 2.47], ["Al", -1.4, 1.62, 2.46], ["N", 2.9, 0.02, 1.52], ["Al", 1.96, -1.57, 2.11], ["Y", 0.04, 3.28, 0.03], ["Al", 1.96, 1.62, 2.1], ["Al", -2.79, -1.7, -0.47], ["Al", -2.8, 1.75, -0.48], ["Al", 1.35, -1.68, -2.57]], "+2": [["N", 0.13, -1.4, 1.27], ["N", 0.12, 1.4, 1.26], ["N", 1.34, 0.0, -1.43], ["N", -1.73, 0.0, -0.95], ["Al", 3.12, 0.0, -0.49], ["Y", 0.02, -3.23, 0.04], ["Y", 0.02, 3.23, 0.03], ["N", 2.86, 0.0, 1.5], ["Al", -1.29, 0.0, -2.97], ["Al", -1.4, 1.6, 2.46], ["Al", -1.39, -1.6, 2.46], ["Al", 1.9, -1.6, 2.1], ["Al", 1.9, 1.6, 2.1], ["Al", -2.79, -1.67, -0.51], ["Al", -2.79, 1.68, -0.51], ["Al", 1.34, 1.68, -2.57]], "+1": [["N", 1.41, 0.0, -1.39], ["N", 0.16, -1.41, 1.39], ["N", -1.76, 0.0, -0.92], ["N", 0.17, 1.41, 1.39], ["Al", -1.28, 0.0, -2.88], ["Al", 3.15, 0.0, -0.41], ["Y", 0.05, -3.21, 0.14], ["Y", 0.05, 3.21, 0.14], ["Al", -2.76, -1.66, -0.43], ["Al", -2.76, 1.67, -0.43], ["Al", -1.33, -1.57, 2.55], ["Al", -1.32, 1.58, 2.55], ["Al", 1.89, -1.57, 2.18], ["Al", 1.89, 1.57, 2.19], ["Al", 1.37, 1.67, -2.48], ["Al", 1.38, -1.67, -2.49]], "0, not settled": [["N", 1.46, 0.0, -1.32], ["N", -1.77, 0.0, -0.87], ["N", 0.22, -1.37, 1.56], ["N", 0.22, 1.36, 1.56], ["Al", -1.25, 0.0, -2.8], ["Y", 0.09, -3.12, 0.25], ["Y", 0.08, 3.12, 0.25], ["Al", 3.18, 0.0, -0.29], ["Al", -2.7, -1.66, -0.33], ["Al", -2.7, 1.66, -0.33], ["Al", 1.4, 1.67, -2.36], ["Al", 1.41, -1.67, -2.36], ["Al", -1.26, 1.56, 2.67], ["Al", -1.26, -1.56, 2.67], ["Al", 1.91, -1.55, 2.31], ["Al", 1.91, 1.55, 2.31]]}}}, "notes": {"on all the methods": ["Charges from +3 to −3 were calculated, in a supercell of 72 atoms whose images lie 9.8 Å apart. There, at one mean-value k-point, away from Γ, VASP relaxed 69 defect structures with PBEsol, and then, with r²SCAN, the best at each charge that the defect held. A relaxation stops, often at its first step in the second functional, once it is predicted to gain under 4 meV more in the first or 8 meV in the second (16 after its first step), and that gain is counted. One that runs out of steps may have up to 50 meV left. The size correction (after Kumagai and Oba) uses a static permittivity of 9.7 to 11.6 by axis. Of the structures in PBEsol, 20 began from random distortions, at charges of +3, +2, +1, 0 and −1. Where PBEsol left other forms near the best there, the lowest few were relaxed in r²SCAN too. Last, five in PBEsol began from the best structure of a nearby charge. That stage found no clearly lower state that is counted.", "Only the nearest neighbours are listed, so longer bonds may be left out.", "Every value leaves out spin–orbit coupling, which in r²SCAN hardly changes the host's gap.", "The host was relaxed with its symmetry kept. On a coarser k-mesh that both codes took, VASP's gap with the supercell's PAW files differs from our DFT code's in HSE06 by −0.021 eV (−0.6%), and in DD-RSH-CAM by −0.032 eV (−0.8%).", "DD-RSH-CAM's share of exact exchange comes from the electronic permittivity in r²SCAN, and wasn't made self-consistent. Fitted to the screening in the random-phase approximation on r²SCAN's bands, its inverse range is 1.39 Å⁻¹.", "The search can still miss a lower structure. In 91 settled defects of a random sample, twelve further random starting structures at each charge that they held lowered the least energy at some Fermi level by over 0.1 eV in 11, in r²SCAN's first supercell. The median of those falls was 0.4 eV (17% of the gap), and the largest 1.9 eV. Counting unstable charges too, 27 of 424 states fell by over 0.1 eV. This record's values include no such further random structures.", "To scale any error here, 0.1 eV is 2.7% of this crystal's gap in HSE06. The tests and other runs of ours that the methods' notes cite mostly used earlier builds of the programs."], "on r²SCAN": ["Aligned by the mean electrostatic potential, HSE06's valence-band top lies 0.67 eV below r²SCAN's, and its conduction-band bottom 0.05 eV above r²SCAN's, whose gap is 2.99 eV with the supercell's settings. Unless it is said below, a deep level stays put while those edges move, so its depth changes by that edge's shift.", "With r²SCAN, VASP also relaxed the states that are stable or nearly so in a larger supercell, of 144 atoms whose images lie 12.4 Å apart, and corrected them likewise. That changed their energies by −0.06 eV at +3, −0.05 eV at +2, −0.06 eV at +1, −0.19 eV at 0 and −0.28 eV at −1. The results include those changes, while the structures and the relaxation that follows a capture are the first cell's. Any other charge takes the change of the nearest one that was repeated. Counting from the valence-band top, the first cell alone gave (+3/+2) at 1.16 eV; (+2/+1) at 2.04 eV; (+1/0) at 3.12 eV. A still larger cell might move (+1/0) by up to as much again, either way.", "No negative state was found to be stable in the gap (though the crossing (0/−1) lies only 0.14 eV inside the conduction band).", "At a charge of +3, it has 4 N at 1.83 to 1.90 Å, where Y had 4 N at 2.12 to 2.21 Å. At a charge of +2, with one unpaired electron and 88% of the atoms' spin on one Mo, it has 4 N at 1.89 to 1.97 Å, where Y had 4 N at 2.12 to 2.21 Å. At a charge of +1, with two unpaired electrons and 83% of the atoms' spin on one Mo, it has 4 N at 1.98 Å, where Y had 4 N at 2.12 to 2.21 Å. At a charge of 0, with one unpaired electron and 86% of the atoms' spin on one Mo, it has 4 N at 1.97 to 2.08 Å, where Y had 4 N at 2.12 to 2.21 Å.", "These energies put the crystal 276 meV per atom above its competing phases of other formulas, so it is taken as level with them, which narrows the chemical potentials' range or fixes them.", "At a charge of +1 the defect can capture a hole from the valence-band top, which frees 2.03 eV. The atoms then move, by 1.3 amu^½ Å in mass-weighted distance, and give 0.64 eV to phonons, so the emission peaks at 1.38 eV. Of that relaxation, 0.18 eV is the correction for the cell's size, mostly for the ions' polarisation beyond it. The motion and its forces are only those within the cell. By the forces that set off that motion, the phonons' mean energy is 79 meV, and so the Huang–Rhys factor is 8.1. That makes the band 0.53 eV wide at half its height in the cold, and 0.56 eV at 300 K. The two states' parabolas cross 0.74 eV up, which is the classical barrier to capture without light. Any error in HSE06's gap passes into these energies. Stiff modes rule the phonons' mean energy, so the Huang–Rhys factor is a lower bound. This isn't the light of a transition within Mo's own d or f shells, which wasn't calculated. The hole is taken from its band's edge, though by this method it first traps itself in this crystal, by perhaps 0.18 eV, which would lower the zero-phonon line by as much. In our tests of an earlier version of this method in GaN, emission peaks were 0.15 to 0.9 eV too low, or 4 to 26% of its gap.", "Where Mo has a partly filled d or f shell, its levels are less sure, since r²SCAN misplaces such a shell. The spin isn't settled, since in the first supercell, with three unpaired electrons the charge of 0 lies only about 0.11 eV higher than with one.", "With the Fermi level at the valence-band top, the formation energy is 12.83 eV at a charge of −3. By these runs that charge is never stable, and in a larger cell the defect may not keep it.", "N₂ is taken as no richer than at 1000 K and 1 bar, and all else is at 0 K. With the Fermi level less than 2.34 eV above the valence-band top its energy is below zero, so it would form until it had pushed the Fermi level back. No growth is in equilibrium with so unstable a crystal. ", "The size correction reaches 1.9 eV in the first supercell, so the energy at a charge of +3 is less sure. HSE06 often makes so wide a gap too narrow, by a few tenths of an eV or, in the widest, by over 2 eV, so levels may lie further from one edge or both than is given, and one just inside the true gap may be missed. The edges' error also passes into the formation energies of charged states, and of those with a shallow or localised carrier.", "The chemical potentials rest on energies at 0 K in r²SCAN, by our DFT code, of the elements, the host and any competing phases, each relaxed within its symmetry and searched for lower magnetic states in small cells. Those phases were picked from lists of known and predicted crystals by earlier calculations and learned potentials' estimates, so one may have been missed. Unmeasured cells that seem to be only the host with a little of the guest weren't counted.", "The formation energy depends only on the difference between the two chemical potentials, and other pairs may give the same.", "The potentials depend on a compound of which our lists have no measured structure. If it isn't really so stable, the defect would usually cost less."], "on HSE06": ["Our DFT code then relaxed the perfect cell and ten of the defect's structures in HSE06, on the same lattice. The perfect cell's atoms moved by up to 0.01 Å, which gained 0.02 eV, and the defect's structures were given the same moves beforehand. The valence-band top and the gap of 3.73 eV are HSE06's by our DFT code for the crystal's own cell, whose atoms were relaxed likewise, but on a k-mesh and with its symmetry kept. That widened the gap by 0.02 eV.", "At each structure's end our DFT code searched for a lower electronic state, with the net spin free. The atoms were held in that search, so it can miss a state that is lower only once they have moved. For the states that count it found none more than 0.03 eV lower.", "With r²SCAN, VASP also relaxed the states that are stable or nearly so in a larger supercell, of 144 atoms whose images lie 12.4 Å apart, and corrected them likewise. That changed their energies by −0.06 eV at +3, −0.05 eV at +2, −0.06 eV at +1, −0.19 eV at 0 and −0.28 eV at −1. HSE06 wasn't run in that cell, and its energies at those charges are given the same changes. A still larger cell might move a level by up to as much again, either way. Any other charge takes the change of the nearest one that was repeated.", "As the Fermi level rises through the gap, the defect's charge goes from +3 to +2, then +1, then 0, then −1. (+3/+2) lies 1.01 eV above the valence-band top and 2.72 eV below the conduction-band bottom. (+2/+1) lies 1.92 eV above the valence-band top and 1.81 eV below the conduction-band bottom. (+1/0) lies 2.89 eV above the valence-band top and 0.84 eV below the conduction-band bottom. (0/−1) lies 3.70 eV above the valence-band top and 0.03 eV below the conduction-band bottom.", "Counting from the valence-band top, the study from r²SCAN's energies, in HSE06's gap of 3.71 eV on r²SCAN's structure, has (+3/+2) at 1.17 eV; (+2/+1) at 2.03 eV; (+1/0) at 2.98 eV.", "At a charge of +3, it has 4 N at 1.82 to 1.89 Å, where Y had 4 N at 2.12 to 2.21 Å. At a charge of +2, with one unpaired electron and 74% of the atoms' spin on one Mo, it has 4 N at 1.87 to 1.95 Å, where Y had 4 N at 2.12 to 2.21 Å. At a charge of +1, with two unpaired electrons and 70% of the atoms' spin on one Mo, it has 4 N at 1.97 Å, where Y had 4 N at 2.12 to 2.21 Å. At a charge of 0, with one unpaired electron and 78% of the atoms' spin on one Mo, it has 4 N at 1.95 to 2.07 Å, where Y had 4 N at 2.12 to 2.21 Å. At a charge of −1, with two unpaired electrons and 63% of the atoms' spin on one Mo, it has 4 N at 2.00 to 2.21 Å, where Y had 4 N at 2.12 to 2.21 Å, and lies 0.3 Å off the site.", "The defect's own relaxation in HSE06 gained 0.03 eV at +3, 0.01 eV at +2, 0.01 eV at +1, 0.01 eV at 0, 0.06 eV at −1, 0.03 eV at −2 and 0.01 eV at −3.", "At a charge of +1 the defect can capture a hole from the valence-band top, which frees 1.92 eV. The atoms then move, by 1.4 amu^½ Å in mass-weighted distance, and give 0.73 eV to phonons, so the emission peaks at 1.19 eV. Of that relaxation, 0.21 eV is the correction for the cell's size, mostly for the ions' polarisation beyond it. The motion and its forces are only those within the cell. By the forces that set off that motion, the phonons' mean energy is 81 meV, and so the Huang–Rhys factor is 9.0. That makes the band 0.57 eV wide at half its height in the cold, and 0.60 eV at 300 K. The two states' parabolas cross 0.49 eV up, which is the classical barrier to capture without light. Any error in HSE06's gap passes into these energies. Stiff modes rule the phonons' mean energy, so the Huang–Rhys factor is a lower bound. This isn't the light of a transition within Mo's own d or f shells, which wasn't calculated. This hybrid's light, as it's calculated here, wasn't checked against measurement.", "Where Mo has a partly filled d or f shell, its levels are less sure, since its starting structures and spins come from semilocal functionals, and a hybrid too can misplace such a shell.", "The level (0/−1) lies so near the conduction-band bottom that the charge −1 may not be stable. HSE06 often makes so wide a gap too narrow, by a few tenths of an eV or, in the widest, by over 2 eV, so levels may lie further from one edge or both than is given, and one just inside the true gap may be missed."], "on DD-RSH-CAM": ["Our DFT code then relaxed the perfect cell and eleven of the defect's structures in DD-RSH-CAM, on the same lattice. The perfect cell's atoms moved by up to 0.01 Å, which gained 0.03 eV, and the defect's structures were given the same moves beforehand. The valence-band top and the gap of 4.26 eV are DD-RSH-CAM's by our DFT code for the crystal's own cell, whose atoms were relaxed likewise, but on a k-mesh and with its symmetry kept. That widened the gap by 0.04 eV. DD-RSH-CAM's share of exact exchange falls from 100% at short range to 20% at long range, which is the inverse of the crystal's electronic permittivity, and is half way between at 0.3 Å.", "At each structure's end our DFT code searched for a lower electronic state, with the net spin free. The atoms were held in that search, so it can miss a state that is lower only once they have moved. At a charge of −2 the state that counts is that search's, with three unpaired electrons, and lies 0.26 eV below the state with one unpaired electron from which the search began, which is part of its gain on relaxing.", "With r²SCAN, VASP also relaxed the states that are stable or nearly so in a larger supercell, of 144 atoms whose images lie 12.4 Å apart, and corrected them likewise. That changed their energies by −0.06 eV at +3, −0.05 eV at +2, −0.06 eV at +1, −0.19 eV at 0 and −0.28 eV at −1. DD-RSH-CAM wasn't run in that cell, and its energies at those charges are given the same changes. A still larger cell might move a level by up to as much again, either way. Any other charge takes the change of the nearest one that was repeated.", "As the Fermi level rises through the gap, the defect's charge goes from +3 to +2, then +1, then 0, then −1. (+3/+2) lies 1.35 eV above the valence-band top and 2.91 eV below the conduction-band bottom. (+2/+1) lies 2.25 eV above the valence-band top and 2.01 eV below the conduction-band bottom. (+1/0) lies 3.41 eV above the valence-band top and 0.85 eV below the conduction-band bottom. (0/−1) lies 4.14 eV above the valence-band top and 0.12 eV below the conduction-band bottom.", "Counting from the valence-band top, the study from r²SCAN's energies, in HSE06's gap of 3.7 eV, has (+3/+2) at 1.17 eV; (+2/+1) at 2.03 eV; (+1/0) at 2.98 eV. That puts (+3/+2) 2.54 eV, (+2/+1) 1.68 eV and (+1/0) 0.73 eV below HSE06's conduction-band bottom.", "At a charge of +3, it has 4 N at 1.82 to 1.88 Å, where Y had 4 N at 2.12 to 2.21 Å. At a charge of +2, with one unpaired electron and 77% of the atoms' spin on one Mo, it has 4 N at 1.86 to 1.94 Å, where Y had 4 N at 2.12 to 2.21 Å. At a charge of +1, with two unpaired electrons and 73% of the atoms' spin on one Mo, it has 4 N at 1.97 Å, where Y had 4 N at 2.12 to 2.21 Å. At a charge of 0, with one unpaired electron and 79% of the atoms' spin on one Mo, it has 4 N at 1.95 to 2.08 Å, where Y had 4 N at 2.12 to 2.21 Å. At a charge of −1, with two unpaired electrons and 66% of the atoms' spin on one Mo, it has 4 N at 2.02 to 2.18 Å, where Y had 4 N at 2.12 to 2.21 Å, and lies 0.3 Å off the site.", "The defect's own relaxation in DD-RSH-CAM gained 0.05 eV at +3, 0.03 eV at +2, 0.02 eV at +1, 0.01 eV at 0, 0.06 eV at −1, 0.29 eV at −2 and 0.02 eV at −3.", "At a charge of +1 the defect can capture a hole from the valence-band top, which frees 2.25 eV. The atoms then move, by 1.2 amu^½ Å in mass-weighted distance, and give 0.73 eV to phonons, so the emission peaks at 1.51 eV. Of that relaxation, 0.21 eV is the correction for the cell's size, mostly for the ions' polarisation beyond it. The motion and its forces are only those within the cell. By the forces that set off that motion, the phonons' mean energy is 86 meV, and so the Huang–Rhys factor is 8.5. That makes the band 0.59 eV wide at half its height in the cold, and 0.61 eV at 300 K. The two states' parabolas cross 0.78 eV up, which is the classical barrier to capture without light. Any error in DD-RSH-CAM's gap passes into these energies. Stiff modes rule the phonons' mean energy, so the Huang–Rhys factor is a lower bound. This isn't the light of a transition within Mo's own d or f shells, which wasn't calculated. This hybrid's light, as it's calculated here, wasn't checked against measurement.", "Where Mo has a partly filled d or f shell, its levels are less sure, since its starting structures and spins come from semilocal functionals, and a hybrid too can misplace such a shell."]}, "run_times": ["HSE06 single point, with a search for lower states, in our DFT code, 2 runs (72 atoms): 175 to 434 s each on 8 vCPUs (AMD EPYC, Intel Xeon).", "HSE06 relaxation, with a search for lower states, in our DFT code, 11 runs (72 atoms): 117 to 3,808 s each on 8 vCPUs (AMD EPYC, Intel Xeon).", "HSE06 band edges of the host in our DFT code (8 atoms): 15 s on 16 vCPUs (AMD EPYC).", "HSE06 relaxation of the host's own cell in our DFT code (8 atoms): 34 s on 8 vCPUs (AMD EPYC).", "HSE06 band edges of the host in our DFT code (8 atoms): 35 s on 8 vCPUs (Intel Xeon).", "DD-RSH-CAM single point, with a search for lower states, in our DFT code, 2 runs (72 atoms): 261 to 1,154 s each on 8 vCPUs (AMD EPYC, Intel Xeon).", "DD-RSH-CAM relaxation, with a search for lower states, in our DFT code, 12 runs (72 atoms): 179 to 2,930 s each on 8 vCPUs (AMD EPYC, Intel Xeon).", "DD-RSH-CAM band edges of the host in our DFT code (8 atoms): 25 s on 16 vCPUs (AMD EPYC).", "DD-RSH-CAM relaxation of the host's own cell in our DFT code (8 atoms): 42 s on 8 vCPUs (AMD EPYC).", "DD-RSH-CAM band edges of the host in our DFT code (8 atoms): 39 s on 8 vCPUs (AMD EPYC).", "HSE06 single point of a reference in our DFT code, 2 runs (1 to 2 atoms): 58 to 66 s each on 8 vCPUs (Intel Xeon).", "r²SCAN single point, with a search for lower states, in our DFT code, 5 runs (72 atoms): 29 to 152 s each on 8 vCPUs (AMD EPYC, Intel Xeon).", "r²SCAN single point of a reference in our DFT code, 2 runs (1 to 2 atoms): 10 to 13 s each on 8 vCPUs (Intel Xeon).", "G₀W₀ of the host in our DFT code (8 atoms): 34 s on 16 vCPUs (Intel Xeon).", "G₀W₀ of a doped supercell in our DFT code (72 atoms): 36 s on 16 vCPUs (Intel Xeon)."]}